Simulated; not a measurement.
{"formula": "V3Al2N", "space_group": "P4_132", "property": "electric field gradients and quadrupole couplings", "method": {"name": "r²SCAN", "program": "dft", "known_error": "In our tests on 74 crystals, 83 quadrupole couplings of various elements lay typically 10% from the measured ones, and within 25% four times in five, though small ones can be far off."}, "notes": ["The gradients are for atoms at rest. Vzz is the tensor's principal value of largest size. A coupling is the size of eQVzz/h, for the isotope's tabulated quadrupole moment Q (Stone, IAEA, INDC(NDS)-0833, 2021)."], "caution": "Some of these results are doubtful; see the notes after them.", "structure": {"cell": {"a": 6.588}, "sites": [["V", "12d", 0.125, 0.2068, 0.4568], ["Al", "8c", 0.07, 0.07, 0.07], ["N", "4a", 0.375, 0.375, 0.375]], "relaxed_in": "r²SCAN", "starting_structure": "a calculated one from the Alexandria database"}, "values": {"sites": {"V": {"Vzz_1e21_V_per_m2": 4.8, "asymmetry": 0.27, "isotope": "51V", "quadrupole_coupling_size_MHz": 6.03, "highest_NQR_line_MHz": 1.28}, "Al": {"Vzz_1e21_V_per_m2": -0.72, "asymmetry": 0.0, "Vzz_axis": "along ⟨111⟩", "isotope": "27Al", "quadrupole_coupling_size_MHz": 2.55, "highest_NQR_line_MHz": 0.765}, "N": {"Vzz_1e21_V_per_m2": -0.85, "asymmetry": 0.0, "isotope": "14N", "quadrupole_coupling_size_MHz": 0.421, "highest_NQR_line_MHz": 0.316}}}, "ground_state": {"method": "r²SCAN", "program": "dft", "energy_above_hull_meV_per_atom": 33, "magnetic_order": "none"}, "notes_on_the_results": {"notes": ["Among the atoms of Al, Vzz lies along 4 different directions.", "By Löwdin's projections, Al's p orbital along the axis of Vzz holds 0.93 electrons, and the two across it 0.83 each on average. These counts move charge from anions to cations, so they compare only between sites with like neighbours, and to about 0.03 electron. In our tests an imbalance of under 0.2 electron followed the gradient poorly.", "At V and N, a coarser mesh of k-points may change the gradient by up to a quarter, or by 0.04 × 10²¹ V/m² where it is small."]}, "run_times": {"this_property": ["r²SCAN single point with electric field gradients, 2 runs (24 atoms): 10 s (500 k-points) and 15 s (686 k-points) on 16 vCPUs (AMD EPYC).", "r²SCAN single point (24 atoms, 500 k-points): 15 s on 16 vCPUs (AMD EPYC).", "Together these used 11 vCPU-minutes."]}}